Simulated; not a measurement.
{"formula": "La6Pd2Al", "space_group": "Immm", "property": "Bader charges", "method": {"name": "r²SCAN, with Bader's analysis of the density", "program": "our DFT code", "known_error": "In our tests on over 100 crystals, our DFT code's and VASP's mean charges of an element differed by 0.01 e in the median, and by about 0.3 e at most, in perchlorates, where our DFT code's match a calculation with all the electrons."}, "notes": ["Sites are numbered by element in the order of the structure's list, and are given only where an element's atoms differ by 0.05 e or more.", "A Bader charge is not an oxidation state: in a salt it's usually smaller, and in an alloy it also counts how the atoms share the space.", "Our own script averages the atoms' charges, and gives any maximum of the density on a bond between two like atoms of a non-metal or metalloid to those atoms.", "Electrons between the atoms, as in an electride, count as an atom's unless the density has a maximum there."], "values": {"mean_charges_e": {"La": 0.84, "Pd": -1.7, "Al": -1.62}, "charges_of_unlike_sites_e": {"La1": 0.62, "La2": 0.93, "La3": 0.96, "Al1": -1.91, "Al2": -1.33}, "mean_basin_volumes_Å3": {"La": 30.0, "Pd": 29.5, "Al": 37.2}}, "structure": {"cell": {"a": 9.733, "b": 10.505, "c": 10.802}, "sites": [["La", "8l", 0, 0.314, 0.2434], ["La", "8m", 0.1923, 0, 0.1617], ["La", "8n", 0.2873, 0.3292, 0], ["Pd", "4g", 0, 0.2088, 0], ["Pd", "4i", 0, 0, 0.3634], ["Al", "2b", 0, 0.5, 0.5], ["Al", "2d", 0.5, 0, 0.5]], "relaxed_in": "r²SCAN", "starting_structure": "a calculated one from the Alexandria database"}, "ground_state": {"method": "r²SCAN", "program": "our DFT code", "energy_above_hull_meV_per_atom": 32, "magnetic_order": "none"}, "run_times": {"this_property": ["Our DFT code, r²SCAN single point with Bader charges (18 atoms, 192 k-points): 18 s on 16 vCPUs (AMD EPYC)."]}}